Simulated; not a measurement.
{"series": "Core levels of the products of the adsorption of fluorinating gases on Si(100)-(2×1), with one F on each dimer atom", "what_changes": "the gas", "about": "These values are gathered from the members' own records, and the series may have further members that aren't given here. A pair of members is compared in the methods that have both. The methods disagree on it if two put it in opposite orders, each by more than any stated margin, and it's otherwise too close to tell if one is within that margin. Signs are counted likewise. A percentage is null where the mean size is within the margin. Agreement between methods doesn't show that they're right.", "quantities": [{"quantity": "F 1s binding energy from the clean face's vacuum level, in eV", "methods_and_checks": ["Plane-wave PAW DFT in VASP 6.6.1, as the difference of total energies with and without a core hole, corrected on a surface for the hole's periodic images. Each functional takes the same structure, which r²SCAN+rVV10 in our DFT code relaxed, mostly from a learned potential's proposal. Each element's binding energies are tied to one measured line, so the functionals' agreement on their size shows little, and it's their changes between members that test them. The runs have a frozen core, and on our test molecules r²SCAN's 2p shifts of Al, Si, P and S were on average 6 to 7% larger than all-electron PySCF's, by up to 0.6 eV, and some metals' were off by as large a share or more. A small shift whose initial- and final-state parts nearly cancel can be off by a larger one. A member with unlike atoms of an element gives the sort that its note names. Unless the quantity names an element, that atom can be of another element from one member to the next, as the one that binds comes first. Outside metals each face has its own zero, its vacuum level, so a change of binding energy between faces includes that of their potentials, and spectra wouldn't show it as it stands. Members can differ in their site and coverage, and their own records have the known errors."], "members": [{"member": "F2", "note": "1s of F, bonded to Si of the surface", "r²SCAN": 692.1, "HSE06": 692.07, "PBEsol": 691.99}, {"member": "NF3", "note": "1s of F, bonded to Si of the surface", "r²SCAN": 693.09, "HSE06": 693.07, "PBEsol": 692.97}, {"member": "SF6", "note": "1s of F, bonded to Si of the surface; its sort is unchecked against measurements", "r²SCAN": 692.2, "HSE06": 692.18, "PBEsol": 692.08}, {"member": "ClF3", "note": "1s of F, bonded to Si of the surface", "r²SCAN": 692.34, "HSE06": 692.29, "PBEsol": 692.18}, {"member": "XeF2", "note": "1s of F, bonded to Si of the surface; its sort is unchecked against measurements", "r²SCAN": 692.1, "HSE06": 692.07, "PBEsol": 691.99}], "agreement": {"margin": 0.1, "all methods": {"on_each_member's_sign": {"agree": 5, "disagree": 0}, "on_each_pair's_order": {"agree": 6, "disagree": 0, "too_close_to_tell": 4}}, "HSE06 against r²SCAN": {"on_each_member's_sign": {"agree": 5, "disagree": 0}, "on_each_pair's_order": {"agree": 7, "disagree": 0, "too_close_to_tell": 3}, "mean_difference": -0.03, "mean_absolute_difference_as_percent_of_the_mean_size": 0.0, "mean_absolute_difference_in_changes_between_members_as_percent_of_their_mean_size": 3.2}, "PBEsol against r²SCAN": {"on_each_member's_sign": {"agree": 5, "disagree": 0}, "on_each_pair's_order": {"agree": 6, "disagree": 0, "too_close_to_tell": 4}, "mean_difference": -0.124, "mean_absolute_difference_as_percent_of_the_mean_size": 0.0, "mean_absolute_difference_in_changes_between_members_as_percent_of_their_mean_size": 5.0}}}, {"quantity": "shift of the named atom's line from the free molecule's, in eV", "methods_and_checks": ["Plane-wave PAW DFT in VASP 6.6.1, as the difference of total energies with and without a core hole, corrected on a surface for the hole's periodic images. Each functional takes the same structure, which r²SCAN+rVV10 in our DFT code relaxed, mostly from a learned potential's proposal. Each element's binding energies are tied to one measured line, so the functionals' agreement on their size shows little, and it's their changes between members that test them. The runs have a frozen core, and on our test molecules r²SCAN's 2p shifts of Al, Si, P and S were on average 6 to 7% larger than all-electron PySCF's, by up to 0.6 eV, and some metals' were off by as large a share or more. A small shift whose initial- and final-state parts nearly cancel can be off by a larger one. A member with unlike atoms of an element gives the sort that its note names. Unless the quantity names an element, that atom can be of another element from one member to the next, as the one that binds comes first. Outside metals each face has its own zero, its vacuum level, so a change of binding energy between faces includes that of their potentials, and spectra wouldn't show it as it stands. Members can differ in their site and coverage, and their own records have the known errors."], "members": [{"member": "F2", "note": "1s of F, bonded to Si of the surface; counted from free F2's F bonded to F", "r²SCAN": -4.64, "HSE06": -4.66, "PBEsol": -4.85}, {"member": "NF3", "note": "1s of F, bonded to Si of the surface; counted from free NF3's F bonded to N", "r²SCAN": -1.71, "HSE06": -1.79, "PBEsol": -1.8}, {"member": "SF6", "note": "1s of F, bonded to Si of the surface; counted from free SF6's F bonded to S; its sort is unchecked against measurements", "r²SCAN": -2.68, "HSE06": -2.71, "PBEsol": -2.72}, {"member": "ClF3", "note": "2p3/2 of Cl, bonded to Si of the surface; counted from free ClF3's Cl bonded to 3 F", "r²SCAN": -7.05, "HSE06": -7.36, "PBEsol": -6.91}, {"member": "XeF2", "note": "1s of F, bonded to Si of the surface; counted from free XeF2's F bonded to Xe; its sort is unchecked against measurements", "r²SCAN": 0.76, "HSE06": 0.85, "PBEsol": 0.52}], "agreement": {"margin": 0.1, "all methods": {"on_each_member's_sign": {"agree": 5, "disagree": 0}, "on_each_pair's_order": {"agree": 10, "disagree": 0}}, "HSE06 against r²SCAN": {"on_each_member's_sign": {"agree": 5, "disagree": 0}, "on_each_pair's_order": {"agree": 10, "disagree": 0}, "mean_difference": -0.07, "mean_absolute_difference_as_percent_of_the_mean_size": 3.1, "mean_absolute_difference_in_changes_between_members_as_percent_of_their_mean_size": 4.6}, "PBEsol against r²SCAN": {"on_each_member's_sign": {"agree": 5, "disagree": 0}, "on_each_pair's_order": {"agree": 10, "disagree": 0}, "mean_difference": -0.088, "mean_absolute_difference_as_percent_of_the_mean_size": 4.3, "mean_absolute_difference_in_changes_between_members_as_percent_of_their_mean_size": 5.0}}}, {"quantity": "shift from the substrate's own line, of a surface atom that the species has changed, in eV", "methods_and_checks": ["Plane-wave PAW DFT in VASP 6.6.1, as the difference of total energies with and without a core hole, corrected on a surface for the hole's periodic images. Each functional takes the same structure, which r²SCAN+rVV10 in our DFT code relaxed, mostly from a learned potential's proposal. Each element's binding energies are tied to one measured line, so the functionals' agreement on their size shows little, and it's their changes between members that test them. The runs have a frozen core, and on our test molecules r²SCAN's 2p shifts of Al, Si, P and S were on average 6 to 7% larger than all-electron PySCF's, by up to 0.6 eV, and some metals' were off by as large a share or more. A small shift whose initial- and final-state parts nearly cancel can be off by a larger one. A member with unlike atoms of an element gives the sort that its note names. Unless the quantity names an element, that atom can be of another element from one member to the next, as the one that binds comes first. Outside metals each face has its own zero, its vacuum level, so a change of binding energy between faces includes that of their potentials, and spectra wouldn't show it as it stands. Members can differ in their site and coverage, and their own records have the known errors."], "members": [{"member": "F2", "note": "2p3/2 of surface Si bonded to F and 2 Si, and to F of the species", "r²SCAN": 2.21, "HSE06": 2.19, "PBEsol": 1.98}, {"member": "NF3", "note": "2p3/2 of surface Si bonded to F, and to 2 F and N of the species", "r²SCAN": 4.2, "HSE06": 4.13, "PBEsol": 3.78}, {"member": "SF6", "note": "2p3/2 of surface Si bonded to F and 2 Si, and to F of the species; its sort is unchecked against measurements", "r²SCAN": 2.23, "HSE06": 2.21, "PBEsol": 1.99}, {"member": "ClF3", "note": "2p3/2 of surface Si bonded to F and 2 Si, and to F of the species", "r²SCAN": 2.17, "HSE06": 2.14, "PBEsol": 1.94}, {"member": "XeF2", "note": "2p3/2 of surface Si bonded to F and 2 Si, and to F of the species; its sort is unchecked against measurements", "r²SCAN": 2.22, "HSE06": 2.2, "PBEsol": 1.98}], "agreement": {"margin": 0.1, "all methods": {"on_each_member's_sign": {"agree": 5, "disagree": 0}, "on_each_pair's_order": {"agree": 4, "disagree": 0, "too_close_to_tell": 6}}, "HSE06 against r²SCAN": {"on_each_member's_sign": {"agree": 5, "disagree": 0}, "on_each_pair's_order": {"agree": 4, "disagree": 0, "too_close_to_tell": 6}, "mean_difference": -0.032, "mean_absolute_difference_as_percent_of_the_mean_size": 1.2, "mean_absolute_difference_in_changes_between_members_as_percent_of_their_mean_size": 2.7}, "PBEsol against r²SCAN": {"on_each_member's_sign": {"agree": 5, "disagree": 0}, "on_each_pair's_order": {"agree": 4, "disagree": 0, "too_close_to_tell": 6}, "mean_difference": -0.272, "mean_absolute_difference_as_percent_of_the_mean_size": 10.4, "mean_absolute_difference_in_changes_between_members_as_percent_of_their_mean_size": 9.6}}}]}